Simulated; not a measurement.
{"formula": "SnTe2S6", "space_group": "C2/m", "property": "one free layer's structure and bands, and the energy to peel it off the crystal", "method": {"name": "r²SCAN+rVV10, with HSE06 for the gap that is marked so", "program": "dft", "known_error": "In our tests its exfoliation energies lay within the wide scatter of measurements for three crystals and 35% under the one measurement for a fourth, the gaps of 11 monolayers were on average a fifth narrower than tunnelling spectra give on a substrate (which itself narrows them), and the ionisation energies of three dichalcogenides were within 0.15 eV of the usual values on a substrate, so that with the narrow gaps their affinities came out 0.4 to 0.6 eV too large, while wide-gap BN's ionisation energy was 1.5 eV too small. Those tests were all without HSE06."}, "notes": ["Here k is in the reciprocal vectors of the layer's cell.", "The layer's other figures leave out spin–orbit coupling.", "The shortest contact between the crystal's layers is S–S.", "The layer was relaxed with about 14 Å of vacuum between its images, keeping its symmetry, and wasn't tested for distortions or unstable vibrations. Its cell is converged to about 0.3% by its stress, with any steps made between relaxations in fixed cells.", "The space group and the ground state are the bulk crystal's, as are the sizes of the errors in the later notes, though their warnings about the method hold for the layer too.", "The remaining notes are on the crystal's structure and ground state.", "Without spin–orbit coupling, a narrow gap in r²SCAN+rVV10 of a compound of Sb, Te, Hg or Tl can be too wide as well as too narrow."], "caution": "Some of these results are doubtful; see the notes after them.", "structure": {"free_layer": {"layer_group_in_its_standard_setting": "c2/m11", "cell": {"a": 3.747, "b": 9.974, "gamma": 100.83}, "columns": ["element", "x", "y", "height_Å"], "atoms": [["Sn", 0.0, 0.0, 0.0], ["Te", 0.6641, 0.3282, -0.023], ["Te", 0.3359, 0.6718, 0.023], ["S", 0.2158, 0.4315, -1.56], ["S", 0.8974, 0.7949, -1.519], ["S", 0.5548, 0.1096, -1.459], ["S", 0.4452, 0.8904, 1.459], ["S", 0.1026, 0.2051, 1.519], ["S", 0.7842, 0.5685, 1.56]], "relaxed_in": "r²SCAN+rVV10"}, "bulk_crystal": {"cell": {"a": 16.111, "b": 3.753, "c": 7.366, "beta": 100.21}, "sites": [["Sn", "2a", 0, 0, 0], ["Te", "4i", 0.3361, 0, 0.6772], ["S", "4i", 0.1585, 0, 0.0524], ["S", "4i", 0.1547, 0, 0.5658], ["S", "4i", 0.4973, 0, 0.7528]], "relaxed_in": "r²SCAN+rVV10", "starting_structure": "a calculated one from the Alexandria database"}}, "values": {"exfoliation_energy_meV_per_Å2": 16.9, "exfoliation_energy_meV_per_atom": 70, "layer_band_gap_eV": 1.07, "layer_gap_is_direct": false, "layer_least_direct_gap_eV": 1.24, "layer_valence_top_at": "a point near k = (0.12, 0.44)", "layer_conduction_bottom_at": "Γ", "layer_band_gap_hse06_eV": 1.39, "layer_band_gap_with_spin_orbit_eV": 0.99, "layer_ionisation_energy_eV": 6.09, "layer_electron_affinity_eV": 5.02, "layer_magnetic_order": "none", "layer_thickness_between_outermost_nuclei_Å": 3.12, "layer_strain_when_freed_percent": {"least": -1.1, "greatest": -0.2}, "layer_spacing_in_the_crystal_Å": 5.9, "shortest_contact_between_layers_Å": 3.57}, "ground_state": {"method": "r²SCAN+rVV10", "program": "dft", "energy_above_hull_meV_per_atom": 63, "magnetic_order": "none"}, "notes_on_the_results": {"notes": ["Where the edges lie is less sure than the gap, since other valleys may come close.", "In HSE06, by the DFT code, at the same positions and without spin–orbit coupling, the layer's gap is 1.39 eV, indirect by 0.23 eV. The crystal's gap in HSE06 is 1.21 eV.", "In the DFT code's r²SCAN+rVV10, the layer's gap is 0.99 eV with spin–orbit coupling and 1.07 eV without."]}, "run_times": {"this_property": ["r²SCAN+rVV10 single point, 11 runs (9 atoms): from 8 s (18 k-points, cell with vacuum) to 23 s (168 k-points) on 4 vCPUs (AMD EPYC), summing to 2.8 min.", "r²SCAN+rVV10 single point (9 atoms, 168 k-points): 8 s on 16 vCPUs (AMD EPYC).", "r²SCAN+rVV10 relaxation in a fixed cell, 4 runs (9 atoms, 24 k-points, cell with vacuum): from 9 s (6 steps) to 13 s (8 steps) on 16 vCPUs (AMD EPYC), summing to 42 s.", "r²SCAN+rVV10 single point with band energies, 2 runs (9 atoms, 18 k-points, bands at 35 k-points, cell with vacuum): 11 to 12 s each on 16 vCPUs (AMD EPYC).", "r²SCAN+rVV10 single point with band energies, 5 runs (9 atoms, 18 k-points, cell with vacuum): from 15 s to 23 s (both of those: bands at 13 k-points) on 4 vCPUs (AMD EPYC), summing to 93 s.", "HSE06 single point with band energies (9 atoms, 20 k-points, bands at 4 k-points): 23 s on 32 vCPUs (AMD EPYC).", "HSE06 single point with band energies (9 atoms, 80 k-points, bands at 7 k-points): 22 s on 16 vCPUs (AMD EPYC).", "r²SCAN+rVV10+SOC single point with band energies (9 atoms, 12 k-points, bands at 11 k-points): 11 s on 16 vCPUs (AMD EPYC).", "Together these used 58 vCPU-minutes."]}}